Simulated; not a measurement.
{"formula": "In4Se3", "space_group": "Pnnm", "property": "point defect", "of": {"defect": "O on Se's site", "site": ["Se", "4g", 0.3484, 0.0957, 0]}, "method": {"name": "HSE06 supercell at one k-point, with the atoms held where r²SCAN+rVV10 left them after a search in PBEsol, and corrected for its size", "program": "VASP 6.6.1, with our DFT code for the band gap and the permittivities, and pydefect 0.10.1 for the correction", "known_error": "This sort of defect wasn't checked systematically, but donors' levels deeper than 0.1 eV were 0.3 eV from measured ones on average, and anion vacancies' 0.5 eV."}, "notes": ["VASP then ran HSE06 on one of the defect's structures and on the perfect cell, with the atoms held. Those are the states that were stable in r²SCAN or might become so, and the hybrid hasn't tested any other charge. The valence-band top is the perfect cell's highest level, moved by r²SCAN's step from its k-point to the true top, and the gap of 0.6 eV is HSE06's by our DFT code.", "An electron that might trap itself beside it wasn't sought. Only the nearest neighbours are listed, so longer bonds may be left out."], "caution": "Some of these results are doubtful; see the notes after them.", "structure": {"cell": {"a": 12.369, "b": 15.302, "c": 4.099}, "sites": [["In", "4g", 0.0251, 0.1865, 0], ["In", "4g", 0.1048, 0.4253, 0], ["In", "4g", 0.1434, 0.0327, 0], ["In", "4g", 0.1607, 0.7099, 0], ["Se", "4g", 0.3432, 0.4241, 0], ["Se", "4g", 0.3484, 0.0957, 0], ["Se", "4g", 0.3609, 0.7704, 0]], "relaxed_in": "r²SCAN+rVV10", "starting_structure": "a calculated one from the Materials Project"}, "values": {"host_band_gap_eV": 0.6, "stable_charges": [0], "transition_levels": []}, "ground_state": {"method": "r²SCAN+rVV10", "program": "our DFT code", "energy_above_hull_meV_per_atom": 9, "magnetic_order": "none"}, "notes_on_the_results": {"notes": ["Charges from +2 to −2 were calculated, in a supercell of 84 atoms whose images lie 12.3 Å apart. There, at one mean-value k-point, away from Γ, VASP relaxed 20 defect structures with PBEsol, and then, with r²SCAN+rVV10, the best at each charge that the defect held. A relaxation stops, often at its first step in the second functional, once it is predicted to gain under 4 meV more in the first or 8 meV in the second, and that gain is counted. One that runs out of steps may have up to 50 meV left. The size correction (after Kumagai and Oba) uses a static permittivity of 22 to 31 by axis, from our DFT code's perturbation theory with r²SCAN. That functional gives this crystal a direct gap of only 0.44 eV, so the permittivity is a rough one, from a coarse k-mesh that avoids the points of high symmetry. Of three sites it is on the one that is lowest at a charge of 0, by 0.00 and 0.19 eV in PBEsol. Its other charges were started only there, and on another site its levels may differ.", "The defect is neutral at every Fermi level, with no level found in the gap. No positive state was found to be stable in the gap. No negative state was found to be stable in the gap.", "Counting from the valence-band top, the study from r²SCAN+rVV10's energies, in the same gap, has no level in the gap.", "At a charge of 0, it has 3 In at 2.16 to 2.19 Å, where Se had 3 In at 2.70 Å, and lies 0.7 Å off the site.", "The remaining notes are on the crystal's structure and ground state.", "In r²SCAN+rVV10, a gap as narrow as this crystal's is often half the real one, or less."]}, "run_times": {"this_property": ["Our DFT code, r²SCAN single point (28 atoms, 12 k-points): 23 s on 4 vCPUs (AMD EPYC).", "Our DFT code, r²SCAN single point (28 atoms, 60 k-points): 19 s on 16 vCPUs (AMD EPYC).", "Our DFT code, r²SCAN single point with band energies, 4 runs (28 atoms, 32 k-points): from 16 s (bands at 7 k-points) to 42 s (bands at 70 k-points) on 16 vCPUs (AMD EPYC), summing to 95 s.", "Our DFT code, r²SCAN single point with band energies (28 atoms, 24 k-points, bands at 4 k-points): 49 s on 4 vCPUs (Intel Xeon Platinum 8488C).", "Our DFT code, HSE06 single point with band energies (28 atoms, 12 k-points, bands at 3 k-points): 3.5 min on 32 vCPUs (Intel Xeon).", "Our DFT code, r²SCAN DFPT permittivity and Born charges with their ground state (28 atoms, 12 k-points): 12 min on 16 vCPUs (AMD EPYC).", "Our DFT code, r²SCAN DFPT Γ-point phonons with their ground state (28 atoms, 12 k-points): 4.1 min on one H100 GPU.", "pydefect, finite-size charge corrections, 17 runs: 2 to 3 s each on 4 vCPUs, summing to 39 s.", "Its runs, timed or not, include those on the perfect crystal, and the semilocal search for the defect's structures."]}}